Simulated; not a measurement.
{"formula": "Li2YbGeOS3", "space_group": "Cm", "property": "refractive index and optical absorption", "method": {"name": "r²SCAN with spin–orbit coupling, by independent particles, with the shift that would give HSE06's gap without the coupling, and without excitons, local fields or phonons", "program": "dft", "known_error": "We have no test on compounds of ytterbium, and in our tests on 54 other crystals with direct gaps over 1.2 eV, it missed the refractive index measured below the gap by 3% on average."}, "notes": ["Each transition is smeared by 0.1 eV, which limits how well an onset is placed.", "HSE06 puts ytterbium's filled 4f levels too high, so a gap that starts from them is too narrow, and far too narrow with the coupling.", "The remaining notes are on the crystal's structure and ground state.", "r²SCAN binds trivalent Yb too weakly, by about 0.6 eV for each Yb atom beyond its usual error, and divalent YbCl₂ by 0.4, in our tests against measurement.", "r²SCAN puts ytterbium's filled 4f states too high, so the real gap may be much wider than r²SCAN's.", "The ground state's two gaps alone don't show whether spin–orbit coupling has inverted the bands.", "With spin–orbit coupling a gap in r²SCAN is usually too narrow, unless the bands are inverted, so it needn't be nearer the real one than the gap without."], "caution": "Some of these results are doubtful; see the notes after them.", "structure": {"cell": {"a": 7.786, "b": 8.663, "c": 5.459, "beta": 130.12}, "sites": [["Li", "4b", 0, 0.2143, 0], ["Yb", "2a", 0.4239, 0, 0.4516], ["Ge", "2a", 0.9903, 0, 0.5644], ["O", "2a", 0.0652, 0, 0.9492], ["S", "2a", 0.6255, 0, 0.1333], ["S", "4b", 0.1337, 0.2115, 0.5314]], "relaxed_in": "r²SCAN", "starting_structure": "a calculated one from the Open Quantum Materials Database"}, "values": {"refractive_index_at_long_wavelengths": 2.32, "electronic_permittivity": 5.37, "refractive_index_at_589_nm": 2.97, "refractive_index_at_589_nm_by_polarisation": {"at 16° from c": 2.8, "at 56° from a": 2.98, "along b": 3.12}, "birefringence_at_long_wavelengths": 0.166, "birefringence_at_589_nm": 0.319, "abbe_number": null, "onset_of_direct_absorption_at_1_per_μm_eV": 2.07, "onset_above_band_gap_eV": 0.02, "onset_of_direct_absorption_at_10_per_μm_eV": 2.22, "direct_absorption_at_589_nm_per_μm": 2.4, "efficiency_of_an_ideal_solar_cell_0.5_μm_thick_by_direct_absorption_percent": 19.7}, "ground_state": {"method": "r²SCAN", "program": "dft", "energy_above_hull_meV_per_atom": 104, "magnetic_order": "none"}, "notes_on_the_results": {"notes": ["The shift to HSE06's gap, of 1.86 eV, is probably set by d or f levels. It would then be false for the other transitions, and this spectrum far from the real one.", "Every transition is moved up by 1.86 eV, which without the coupling would make the least direct gap 2.40 eV, as in HSE06. The coupling narrows r²SCAN's least direct gap by 0.33 eV, to 0.21 eV, which the shift makes 2.07 eV. It narrows r²SCAN's band gap by 0.32 eV, and the same change turns the 2.38 eV in HSE06 into 2.06 eV.", "The absorption at 589 nm is rough: near that height above the edge, a sum on this k-mesh without the coupling is up to 190% off the converged absorption. The absorption that is given below without the coupling is the converged one.", "Up to 9 eV, the mean ε₂, smoothed by 0.1 eV, has 5 peaks, of which the lowest in energy and the most prominent are 6.3 at 2.5 eV, 1.6 at 3.6 eV, 3.5 at 6.3 eV and 5.7 at 6.9 eV.", "Light of 589 nm lies above the direct gap, so the index there is the real part of a complex one, which we haven't tested and which can change fast with the wavelength. The mean index doesn't rise from 656 nm to 486, where it is 2.64 and 2.53, so it has no Abbe number.", "Sunlight (AM1.5G) offers 13.3 mA/cm² above the band gap of 2.06 eV, of which a film 500 nm thick on a mirror, with no reflection at its front, absorbs 12.2. With only the radiative loss of a perfect absorber with that gap, a film's efficiency would be 19.7%. That is as uncertain as the absorption near the edge.", "Without the coupling, by the same functional and shift, absorption would reach 1 per μm at 2.42 eV, which is 0.04 eV above its band gap of 2.38 eV; the index at 589 nm would be 2.41; a film's efficiency would be 13.1%.", "The shift exceeds the unshifted direct gap with the coupling, so the strength of the absorption near the edge is uncertain. r²SCAN misplaces the f levels of Yb, so the transitions from or to them are unreliable.", "HSE06's own gap with the coupling is 1.79 eV, where this spectrum takes 2.06."]}, "run_times": {"this_property": ["r²SCAN single point (8 atoms, 75 k-points): 10 s on 4 vCPUs (Intel Xeon).", "HSE06 single point with band energies (8 atoms, 5×5×5 k-mesh, bands at 10 k-points): 2.1 min on 16 vCPUs (Intel Xeon).", "r²SCAN+SOC single point with band energies (8 atoms, 5×5×5 k-mesh, with a search for the band edges over many further k-points): 10 s on 16 vCPUs (Intel Xeon).", "r²SCAN+SOC single point with independent-particle optics (8 atoms, 150 k-points, 4,050-point k-mesh for the optics, 68 empty bands): 45 min on 16 vCPUs (Intel Xeon).", "r²SCAN single point with independent-particle optics (8 atoms, 150 k-points, 4,050-point k-mesh for the optics, 68 bands): 81 s on 16 vCPUs (Intel Xeon).", "r²SCAN single point with independent-particle optics (8 atoms, 224 k-points, 112-point k-mesh for the optics, 68 bands, k·p interpolation between the k-points): 78 s on 4 vCPUs (Intel Xeon).", "Together these used 13 vCPU-hours."]}}